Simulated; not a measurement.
{"formula": "LiSbS2", "space_group": "R-3", "property": "spin–orbit splittings at the band edges", "method": {"name": "r²SCAN with spin–orbit coupling", "program": "dft", "known_error": "In our tests on 11 semiconductors with no atom heavier than tellurium, r²SCAN's split-off energies were typically 5% under the measured ones (in Carrier and Wei, arXiv:cond-mat/0403409), while its gaps are usually too narrow, and its spin splittings have had only one test against measurement (Sakano et al., arXiv:1205.3005)."}, "notes": ["The bands, and so the gap, were made self-consistent with spin–orbit coupling, with no atom moved.", "The crystal has an inversion, which with time reversal keeps every level twofold, so no band's spins are split.", "Coordinates of k are in the reciprocal axes of the conventional cell.", "The remaining notes are on the crystal's structure and ground state.", "A real form can lie above another if it is made at high pressure or temperature. DFT can also misrank two forms, as r²SCAN puts rutile above anatase, and hcp Co above bcc.", "The gap in r²SCAN is typically 20 to 30% too narrow, by our tests."], "caution": "The crystal's structure or ground state is in some doubt; see the notes after the results.", "values": {"r²SCAN_gap_without_the_coupling_eV": 1.56, "r²SCAN_gap_with_the_coupling_eV": 1.55, "valence_top_at": "near k = (0, 1, 0.09)", "conduction_bottom_at": "near k = (0, 0, 0.19)", "valence_spin_splitting_meV": 0, "valence_spin_splitting_coefficient_α_eV_Å": 0, "conduction_spin_splitting_meV": 0, "conduction_spin_splitting_coefficient_α_eV_Å": 0}, "structure": {"cell": {"a": 14.029, "c": 9.398}, "sites": [["Li", "18f", 0.0124, 0.4222, 0.1747], ["Sb", "18f", 0.0515, 0.8788, 0.8169], ["S", "18f", 0.0054, 0.5796, 0.338], ["S", "18f", 0.0477, 0.8714, 0.3168]], "relaxed_in": "r²SCAN", "starting_structure": "a calculated one from the Materials Project"}, "ground_state": {"method": "r²SCAN", "program": "dft", "energy_above_hull_meV_per_atom": 16, "magnetic_order": "none"}, "notes_on_the_results": {"notes": ["Without the coupling, neither edge is a threefold level that lies clear of the other bands, so no split-off energy is given.", "The remaining notes are on the crystal's structure and ground state.", "The crystal lies 16 meV per atom above another structure of this formula, one from our own calculations in space group Pnma."]}, "run_times": {"this_property": ["r²SCAN+SOC single point with band energies (24 atoms, 3×3×3 k-mesh, with a search for the band edges over many further k-points): 17 s on 16 vCPUs (AMD EPYC)."]}}